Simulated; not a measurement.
{"formula": "NaAgCdCl4", "space_group": "Imma", "property": "refractive index and optical absorption", "method": {"name": "r²SCAN+rVV10 by independent particles, moved to HSE06's gap, without excitons, local fields, phonons or spin–orbit coupling", "program": "dft", "known_error": "In our tests on 54 crystals with direct gaps over 1.2 eV, it missed the refractive index measured below the gap by 3% on average, while Abbe numbers were about a quarter too high, and absorption near the edge was often only half the measured."}, "notes": ["The onsets share the error of HSE06's gap. In our tests on 80 compounds of Cu or Ag, HSE06 missed the measured gap by 0.35 eV on average, and was usually too narrow.", "The remaining notes are on the crystal's structure and ground state.", "r²SCAN+rVV10 puts Cu's and Ag's filled d levels too high, so such a compound's gap is typically 1 to 2 eV too narrow, and can close."], "caution": "Some of these results are doubtful; see the notes after them.", "structure": {"cell": {"a": 7.769, "b": 7.943, "c": 11.141}, "sites": [["Na", "4c", 0.25, 0.25, 0.25], ["Ag", "4e", 0, 0.25, 0.6404], ["Cd", "4a", 0, 0, 0], ["Cl", "8h", 0, 0.0137, 0.2306], ["Cl", "8i", 0.2324, 0.25, 1.0004]], "relaxed_in": "r²SCAN+rVV10", "starting_structure": "a calculated one from the Alexandria database"}, "values": {"refractive_index_at_long_wavelengths": 1.77, "electronic_permittivity": 3.15, "refractive_index_at_589_nm": 1.81, "refractive_index_at_589_nm_by_polarisation": {"along a": 1.8, "along b": 1.8, "along c": 1.82}, "birefringence_at_long_wavelengths": 0.021, "birefringence_at_589_nm": 0.022, "abbe_number": 33, "onset_of_direct_absorption_at_1_per_μm_eV": 4.07, "onset_above_band_gap_eV": 0.11, "onset_of_direct_absorption_at_10_per_μm_eV": 5.43, "direct_absorption_at_589_nm_per_μm": 0, "efficiency_of_an_ideal_solar_cell_0.5_μm_thick_by_direct_absorption_percent": 0.0}, "ground_state": {"method": "r²SCAN+rVV10", "program": "dft", "energy_above_hull_meV_per_atom": 23, "magnetic_order": "none"}, "notes_on_the_results": {"notes": ["Every transition is moved up by 1.04 eV, which makes the least direct gap 3.97 eV, as in HSE06. That is also its band gap, to within 0.02 eV.", "The transition across r²SCAN+rVV10's least direct gap, at Γ, is weak: its Kane energy 2|p|²/m is 0.57 eV, as a mean over polarisations (0.00 along a, 1.7 along b and 0.00 along c). The first transition at that point whose mean Kane energy is 1 eV or more lies 0.09 eV higher.", "The polarisations' onsets lie close together: their spread, from where one reaches 1 per μm to where all do, is 0.07 eV.", "Up to 11 eV, the mean ε₂, smoothed by 0.1 eV, has peaks of 1.8 at 6.5 eV and 4.5 at 9.2 eV.", "Spin–orbit coupling, which is left out, narrows the band gap by 0.07 eV, and may move the onsets by as much."]}, "run_times": {"this_property": ["HSE06 single point with band energies (14 atoms, 3×3×3 k-mesh, bands at 6 k-points): 34 s on 16 vCPUs (Intel Xeon).", "r²SCAN+rVV10 single point with independent-particle optics (14 atoms, 48 k-points, 140 bands, k·p interpolation between the k-points): 49 s on 4 vCPUs (AMD EPYC).", "r²SCAN+rVV10 single point with independent-particle optics (14 atoms, 48 k-points, 1 k-point for the optics, 29 empty bands): 26 s on 4 vCPUs (AMD EPYC).", "Together these used 14 vCPU-minutes."]}}